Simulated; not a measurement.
{"formula": "Nb2PSe10", "space_group": "P2_12_12", "property": "relaxed structure and formation energy", "method": {"name": "r²SCAN+rVV10", "program": "dft", "known_error": "On layered crystals in our tests, it missed measured formation enthalpies by 0.08 eV per atom and volumes by 1.9% on average. Its competing phases and elements may have used any of our builds. Put on one zero, their energies agreed within 0.13 meV per atom in nine of ten, but about one magnetic run in fifty ended in another state."}, "notes": ["A learned potential took the relaxation's first steps, and DFT finished it. No distortion of lower symmetry was looked for, except any that an order of spins or orbitals brings, so the crystal may be unstable against one.", "The hull is built from a list of measured and predicted phases of these elements, in the same method. Most of those were relaxed by a learned potential and then loosely by DFT, which in a few left the potential's cell as it was.", "In our tests the cohesive energies of 22 transition metals missed by 0.4 eV per atom on average, and a compound carries its elements' errors in proportion.", "A label such as Nb1 counts that element's sites, in the structure's order.", "The formation energy is relative to bcc Nb, black P (measured enthalpies usually start from red P or else from white P, which lies higher) and trigonal Se.", "Our list of phases has no other structure of this formula, so none was compared."], "caution": "Some of these results are doubtful; see the notes after them.", "values": {"formation_energy_eV_per_atom": -0.514, "energy_above_hull_meV_per_atom": 0, "cohesive_energy_eV_per_atom": 3.91, "band_gap_eV": 0.96, "gap_is_direct": false, "least_direct_gap_eV": 1.04, "density_g_per_cm3": 4.52, "volume_Å3_per_atom": 28.43, "magnetic_order": "none", "dimensions_of_bonding": 2, "is_polar": false, "nearest_neighbours_Å": {"P–Se": 2.18, "Se–Se": 2.31, "Nb–Se": 2.62}, "neighbours": {"Nb1 and Nb2": "8 Se at 2.62 to 2.79 Å and 1 Nb at 2.93 Å", "P": "4 Se at 2.18 to 2.26 Å", "Se1": "1 P at 2.21 Å and 2 Nb at 2.78 and 2.79 Å", "Se2, Se3, Se6, Se7, Se9 and Se10": "1 Se at 2.31 to 2.32 Å and 2 Nb at 2.62 to 2.75 Å", "Se4": "1 P at 2.26 Å and 1 Se at 2.36 Å (P–Se–Se 104°)", "Se5 and Se8": "1 P at 2.18 to 2.19 Å and 1 Nb at 2.76 to 2.78 Å (P–Se–Nb 87°)"}, "lowest_mixture_of_other_formulas": [{"formula": "Nb2Se9", "space_group": "P-1", "share_of_atoms": 0.423, "formation_energy_eV_per_atom": -0.589, "structure_is_from": "the Materials Project"}, {"formula": "NbP2Se8", "space_group": "P-4n2", "share_of_atoms": 0.423, "formation_energy_eV_per_atom": -0.327, "structure_is_by_analogy": true}, {"formula": "NbSe3", "space_group": "P2_1/m", "share_of_atoms": 0.154, "formation_energy_eV_per_atom": -0.801, "structure_is_from": "the Materials Project"}], "energy_above_that_mixture_meV_per_atom": -3}, "structure": {"cell": {"a": 13.594, "b": 14.576, "c": 7.462}, "sites": [["Nb", "4c", 0.0835, 0.245, 0.4396], ["Nb", "4c", 0.2118, 0.7486, 0.4361], ["P", "4c", 0.0587, 0.6562, 0.1139], ["Se", "4c", 0.061, 0.621, 0.4018], ["Se", "4c", 0.0666, 0.877, 0.3806], ["Se", "4c", 0.066, 0.8079, 0.6597], ["Se", "4c", 0.078, 0.5354, 0.9273], ["Se", "4c", 0.0747, 0.2641, 0.0714], ["Se", "4c", 0.1493, 0.3581, 0.686], ["Se", "4c", 0.1685, 0.1085, 0.6134], ["Se", "4c", 0.1954, 0.7314, 0.0669], ["Se", "4c", 0.2006, 0.3855, 0.395], ["Se", "4c", 0.2217, 0.1316, 0.3224]], "relaxed_in": "r²SCAN+rVV10", "before_relaxation": {"source": "a guess, made by putting other elements into another crystal's structure, and relaxing or resizing it with learned potentials", "space_group": "P2_12_12", "cell": {"a": 13.589, "b": 15.221, "c": 7.951}, "sites": [["Nb", "4c", 0.0859, 0.2488, 0.444], ["Nb", "4c", 0.2106, 0.749, 0.4349], ["P", "4c", 0.0572, 0.6525, 0.1379], ["Se", "4c", 0.0613, 0.624, 0.4112], ["Se", "4c", 0.0626, 0.8688, 0.3782], ["Se", "4c", 0.0649, 0.8084, 0.6448], ["Se", "4c", 0.0772, 0.5351, 0.9644], ["Se", "4c", 0.0799, 0.2763, 0.0997], ["Se", "4c", 0.1473, 0.3492, 0.6945], ["Se", "4c", 0.1713, 0.1127, 0.5881], ["Se", "4c", 0.1942, 0.7235, 0.0894], ["Se", "4c", 0.2016, 0.3858, 0.428], ["Se", "4c", 0.2268, 0.1455, 0.3206]]}}, "notes_on_the_results": {"notes": ["Through its 8 Se, each Nb shares faces with 2 Nb, and an edge with 1 P. Through its 4 Se, P shares edges with 2 Nb.", "The strongest bonds, judged by their lengths, form layers, and the shortest contact between those is Se–Se at 3.30 Å.", "The relaxed crystal is itself among the listed phases, one built by analogy with a form of Nb₂PS₁₀.", "No moments survive from a start with parallel spins.", "The band gap is indirect, from the zone-boundary point k = (0, 0, 0.5) to Γ. The least direct gap lies at Γ. Here k is in the reciprocal axes of the conventional cell.", "At its size, the gap in r²SCAN+rVV10 is typically 20 to 40% too narrow, by our tests, and can be under half the real one."]}, "run_times": {"relaxation_and_ground_state": ["The learned potential PET-MAD, first guess at the structure, which DFT may not use (52 atoms): 15 s on 4 vCPUs (AMD EPYC).", "r²SCAN+rVV10 single point, 2 runs (52 atoms): 52 s (32 k-points) and 1.8 min (12 k-points, spin-polarised) on 16 vCPUs (Intel Xeon).", "r²SCAN+rVV10 relaxation, 3 runs (52 atoms): from 61 s (16 k-points, 2 steps) to 2.8 min (12 k-points, 10 steps) on 16 vCPUs (Intel Xeon), summing to 5.7 min.", "r²SCAN+rVV10 single point with band energies, 3 runs (52 atoms, 24 k-points): from 86 s (bands at 7 k-points) to 4.3 min (bands at 54 k-points) on 16 vCPUs (Intel Xeon), summing to 8.6 min.", "Together these used 4.5 vCPU-hours."]}}